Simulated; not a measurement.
{"formula": "NiRuF5", "space_group": "C2/c", "property": "altermagnetism and spin splitting", "method": {"name": "r²SCAN+U (U = 2.4 eV on Ni)", "program": "dft", "known_error": "Its classing of a given order agreed with a second analysis for all 137 antiferromagnets in our tests, so it is as sure as the calculated order and structure."}, "notes": ["These values belong to the calculated collinear order, which may well not be the real one, and another order would have others.", "In the calculated order, spins are parallel out to 3.16 Å, and opposed in all of the Ni–Ru pairs at 3.52 Å and in none of the Ru–Ru pairs at 4.12 Å. The real crystal's pattern can be another.", "The remaining notes are on the crystal's structure and ground state.", "r²SCAN+U can choose the wrong magnetic order, or give one to a crystal that really has none."], "caution": "The crystal's structure or ground state is in some doubt; see the notes after the results.", "structure": {"cell": {"a": 7.83, "b": 6.932, "c": 7.922, "beta": 116.93}, "sites": [["Ni", "4e", 0, 0.0954, 0.25], ["Ru", "4c", 0.25, 0.25, 0], ["F", "4e", 0, 0.7916, 0.25], ["F", "8f", 0.1097, 0.2862, 0.15], ["F", "8f", 0.2105, 0.0317, 0.4992]], "relaxed_in": "r²SCAN+U (U = 2.4 eV on Ni)", "starting_structure": "a calculated one from the Alexandria database"}, "values": {"is_altermagnet": false, "largest_spin_moment_within_a_sphere_μB": 1.71, "best_other_order_less_best_altermagnet_meV_per_magnetic_atom": -7.1}, "ground_state": {"method": "r²SCAN+U", "program": "dft", "energy_above_hull_meV_per_atom": 172, "magnetic_order": "antiferromagnetic", "kind_of_order_is_decided_in_this_method": false}, "notes_on_the_results": {"notes": ["It isn't an altermagnet, since a translation takes one spin's atoms to the other's, which makes the two spins' bands the same at every k-point. Of the orders that were searched, the best altermagnet lies 7.1 meV per Ni or Ru atom higher. That compares the best order of each sort on the structure and k-points of the search's rougher runs, and so leaves out what each gains by relaxing.", "The remaining notes are on the crystal's structure and ground state.", "The magnetic order is undecided, since the lowest states are too close to rank with confidence.", "The crystal has moments on Ru, which has no U, and in our tests on such compounds the gap in r²SCAN+U was typically a third of HSE06's.", "The ground state leaves out spin–orbit coupling, which is strong on Ru, and can change or remove the moments, and with them the order and any gap."]}}